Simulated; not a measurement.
{"formula": "Cu3VO4", "space_group": "I-42m", "property": "refractive index and optical absorption", "method": {"name": "r²SCAN by independent particles, moved to HSE06's gap, without excitons, local fields, phonons or spin–orbit coupling", "program": "dft", "known_error": "In our tests on 54 crystals with direct gaps over 1.2 eV, it missed the refractive index measured below the gap by 3% on average, while Abbe numbers were about a quarter too high, and absorption near the edge was often only half the measured."}, "notes": ["The onsets share the error of HSE06's gap. In our tests on nine compounds of Cu with an early transition metal, HSE06 was usually too wide, by 0.3 eV on average, and in two such oxides of Ag it was within 0.25.", "The remaining notes are on the crystal's structure and ground state.", "A real form can lie above another if it is made at high pressure or temperature. DFT can also misrank two forms, as r²SCAN puts rutile above anatase, and hcp Co above bcc.", "r²SCAN binds monovalent Cu in oxides too weakly against divalent Cu and the metal, by about 0.1 eV for each Cu atom in our test against measurement. So it makes Cu₂O unstable against CuO and Cu, though the real one is stable.", "r²SCAN puts Cu's and Ag's filled d levels too high, so such a compound's gap is typically 0.8 to 1.5 eV too narrow, and can close."], "caution": "Some of these results are doubtful; see the notes after them.", "values": {"refractive_index_at_long_wavelengths": 2.74, "electronic_permittivity": 7.52, "refractive_index_at_589_nm": 3.21, "refractive_index_at_589_nm_by_polarisation": {"across c": 3.18, "along c": 3.27}, "birefringence_at_long_wavelengths": 0.04, "birefringence_at_589_nm": 0.084, "abbe_number": null, "onset_of_direct_absorption_at_1_per_μm_eV": 2.44, "onset_above_band_gap_eV": 0.62, "onset_of_direct_absorption_at_10_per_μm_eV": 2.67, "direct_absorption_at_589_nm_per_μm": 0.45, "efficiency_of_an_ideal_solar_cell_0.5_μm_thick_by_direct_absorption_percent": 13.6}, "structure": {"cell": {"a": 4.534, "c": 8.929}, "sites": [["Cu", "2a", 0, 0, 0], ["Cu", "4d", 0, 0.5, 0.25], ["V", "2b", 0, 0, 0.5], ["O", "8i", 0.2242, 0.2242, 0.3866]], "relaxed_in": "r²SCAN", "starting_structure": "a calculated one from the Materials Project"}, "measured": ["The measured optical gap is about 1.17 eV, at an unstated temperature, by diffuse reflectance, on a powder, taken here to be of the form with space group I-42m (Sahoo et al., Journal of Materials Chemistry A, 2015).", "A measured optical gap includes the effect of vibrations, which usually narrow it, by as much as 1 eV in the widest gaps. The exciton's binding lowers it too, and only some calculations include that. It can lie above a calculated one where the gap is indirect or forbidden, or where it is read from a Tauc plot, which depends on the kind of transition that is assumed."], "ground_state": {"method": "r²SCAN", "program": "dft", "energy_above_hull_meV_per_atom": 53, "magnetic_order": "none"}, "notes_on_the_results": {"notes": ["Every transition is moved up by 1.45 eV, which makes the least direct gap 2.00 eV, as in HSE06. The band gap in HSE06 is 1.81 eV, and without phonons nothing is absorbed between the two.", "The transition across r²SCAN's least direct gap, at Γ, is weak: its Kane energy 2|p|²/m is 0.03 eV, as a mean over polarisations (0.00 across c and 0.09 along c). No transition at that point up to 3.0 eV higher has a mean Kane energy of 1 eV.", "Direct absorption that is under 1 per μm, but can still matter in a thick piece, begins at the least direct gap of 2.00 eV.", "Some polarisation reaches 1 per μm at 2.06 eV, and at 2.46 eV all of them do, a spread of 0.40 eV. By axis, it is first reached at 2.46 eV across c and 2.06 eV along c.", "Up to 9 eV, the mean ε₂, smoothed, has peaks of 17 at 3.3 eV and 10 at 4.5 eV.", "Light of 589 nm lies above the direct gap, so the index there is the real part of a complex one, which we haven't tested and which can change fast with the wavelength. The mean index rises by 0.7365 from 656 to 486 nm, for an Abbe number of 3.0, which doesn't count, since the crystal absorbs at or near those wavelengths.", "Sunlight (AM1.5G) offers 19.3 mA/cm² above the band gap of 1.81 eV, of which a film 500 nm thick on a mirror, with no reflection at its front, absorbs 9.9. With only the radiative loss of a perfect absorber with that gap, a film's efficiency would be 13.6%. That is as uncertain as the absorption near the edge.", "The shift exceeds the gap that it corrects, so the strength of the absorption near the edge is uncertain.", "The remaining notes are on the crystal's structure and ground state.", "Another structure of this formula, one built by analogy with a form of Ag₃VO₄, in space group C2/c, lies 24 meV per atom below the crystal."]}, "run_times": {"this_property": ["HSE06 single point with band energies (8 atoms, 147 k-points, bands at 3 k-points): 62 s on 16 vCPUs (AMD EPYC).", "r²SCAN single point with independent-particle optics, 2 runs (8 atoms, 400 k-points): 10 s (1 k-point for the optics, 16 empty bands) and 85 s (27 empty bands) on 4 vCPUs (AMD EPYC).", "Together these used 23 vCPU-minutes."]}}